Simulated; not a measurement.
{"formula": "La2SiO5", "space_group": "C2/c", "property": "point defect", "of": {"defect": "interstitial H"}, "method": {"name": "HSE06 supercell at one k-point, with the atoms held where r²SCAN left them after a search in PBEsol, and corrected for its size", "program": "VASP 6.6.1, with our DFT code for the band gap and the permittivities, and pydefect 0.10.1 for the correction", "known_error": "Hydrogen's levels were 0.09 eV from measured ones on average in eight semiconductors, though in wide gaps it came out deep where a shallow state is also seen."}, "notes": ["Charges from +1 to −1 were calculated, in a supercell of 96 atoms whose images lie 11.4 Å apart. There, at one mean-value k-point, away from Γ, VASP relaxed eleven defect structures with PBEsol, and then, with r²SCAN, the best at each charge that the defect held. A relaxation stops, often at its first step in the second functional, once it is predicted to gain under 4 meV more in the first or 8 meV in the second, and that gain is counted. One that runs out of steps may have up to 50 meV left. The size correction (after Kumagai and Oba) uses a static permittivity of 11.6 to 15.0 by axis.", "Only its likeliest places were calculated, so a lower one may have been missed. Only the nearest neighbours are listed, so longer bonds may be left out.", "The remaining notes are on the crystal's structure and ground state.", "The gap in r²SCAN is typically 20 to 30% too narrow, by our tests."], "caution": "Some of these results are doubtful; see the notes after them.", "structure": {"cell": {"a": 11.433, "b": 11.853, "c": 11.655, "beta": 98.8}, "sites": [["La", "8f", 0.0253, 0.1383, 0.4294], ["La", "8f", 0.1411, 0.3571, 0.9302], ["La", "8f", 0.1915, 0.3327, 0.2575], ["Si", "4e", 0, 0.8725, 0.25], ["Si", "8f", 0.1683, 0.4023, 0.5595], ["O", "4e", 0, 0.248, 0.25], ["O", "8f", 0.0217, 0.0514, 0.637], ["O", "8f", 0.0595, 0.3123, 0.5389], ["O", "8f", 0.1155, 0.2077, 0.7898], ["O", "8f", 0.1293, 0.4818, 0.1197], ["O", "8f", 0.1659, 0.22, 0.0767], ["O", "8f", 0.2047, 0.4439, 0.4344], ["O", "8f", 0.2159, 0.1567, 0.3661]], "relaxed_in": "r²SCAN", "starting_structure": "a calculated one from the Materials Project"}, "values": {"host_band_gap_eV": 5.57, "stable_charges": [1, -1], "transition_levels": [{"charges": "+1/-1", "above_valence_band_eV": 3.57, "below_conduction_band_eV": 2.0}]}, "ground_state": {"method": "r²SCAN", "program": "our DFT code", "energy_above_hull_meV_per_atom": 76, "magnetic_order": "none"}, "notes_on_the_results": {"notes": ["VASP then ran HSE06 on four of the defect's structures and on the perfect cell, with the atoms held. Those are the states that were stable in r²SCAN or might become so, and the hybrid hasn't tested any other charge. The valence-band top is the perfect cell's highest level, moved by r²SCAN's step from its k-point to the true top, and the gap of 5.6 eV is HSE06's by our DFT code.", "As the Fermi level rises through the gap, the defect's charge goes from +1 to −1. (+1/−1) lies 3.57 eV above the valence-band top and 2.00 eV below the conduction-band bottom. It takes more than one electron at once (negative U), and there the charge 0 lies 1.53 eV higher.", "Counting from the valence-band top, the study from r²SCAN's energies, in the same gap, has (+1/−1) at 3.45 eV.", "At a charge of +1, it has 2 O at 1.12 to 1.35 Å. At a charge of −1, it has 2 La at 2.49 Å and 2 O at 2.76 Å.", "Much of the conduction-band bottom lies on La, whose 4f levels r²SCAN misplaces, so the defect's levels are less sure than usual.", "HSE06 often makes so wide a gap too narrow, by a few tenths of an eV or, in the widest, by over 2 eV, so levels may lie further from one edge or both than is given, and one just inside the true gap may be missed.", "The remaining notes are on the crystal's structure and ground state.", "The crystal lies 76 meV per atom above another structure of this formula, one from the Materials Project in space group P2_1/c."]}, "run_times": {"this_property": ["Our DFT code, r²SCAN single point (48 atoms, 16 k-points): 11 s on 16 vCPUs (AMD EPYC).", "Our DFT code, HSE06 single point (48 atoms, 8 k-points): 3.7 min on 32 vCPUs (AMD EPYC).", "Our DFT code, r²SCAN single point with band energies (48 atoms, 30 k-points, bands at 4 k-points): 18 s on 16 vCPUs (AMD EPYC).", "Our DFT code, r²SCAN DFPT Γ-point phonons, permittivity and Born charges with their ground state (48 atoms, 16 k-points, further k-points of its own for the field's response): 2.8 min on 16 vCPUs (AMD EPYC).", "pydefect, finite-size charge corrections, 21 runs: 2 to 9 s each on 4 vCPUs (AMD EPYC), summing to 74 s.", "Its runs, timed or not, include those on the perfect crystal, and the semilocal search for the defect's structures."]}}